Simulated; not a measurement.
{"formula": "MnTaMoO6", "space_group": "P4_2nm", "property": "altermagnetism and spin splitting", "method": {"name": "r²SCAN+U (U = 1.7 eV on Mn and 2.7 eV on Mo)", "program": "dft", "known_error": "Its classing of a given order agreed with a second analysis for all 137 antiferromagnets in our tests, so it is as sure as the calculated order and structure."}, "notes": ["The values leave out spin–orbit coupling.", "The remaining notes are on the crystal's structure and ground state.", "The gap in r²SCAN+U may be too narrow, but a U on Mo or W can also open a gap in a crystal that is really a metal.", "r²SCAN+U can choose the wrong magnetic order, or give one to a crystal that really has none."], "structure": {"cell": {"a": 4.704, "c": 9.413}, "sites": [["Mn", "2a", 0, 0, 0], ["Ta", "2a", 0, 0, 0.3401], ["Mo", "2a", 0, 0, 0.6674], ["O", "4c", 0.1888, 0.1888, 0.4999], ["O", "4c", 0.2076, 0.2076, 0.8238], ["O", "4c", 0.2142, 0.2142, 0.1812]], "relaxed_in": "r²SCAN+U (U = 1.7 eV on Mn and 2.7 eV on Mo)", "starting_structure": "a calculated one from the Alexandria database"}, "values": {"is_altermagnet": false, "largest_spin_moment_within_a_sphere_μB": 4.08, "best_other_order_less_best_altermagnet_meV_per_magnetic_atom": -20}, "ground_state": {"method": "r²SCAN+U", "program": "dft", "energy_above_hull_meV_per_atom": 41, "magnetic_order": "antiferromagnetic"}, "notes_on_the_results": {"notes": ["In the calculated order, spins are opposed in all of the Mn–Mo pairs at 3.13 Å and in half at 3.68 Å. The real crystal's pattern can be another.", "It isn't an altermagnet, since a translation takes one spin's atoms to the other's, which makes the two spins' bands the same at every k-point. Of the orders that were searched, the best altermagnet lies 20 meV per Mn or Mo atom higher."]}}